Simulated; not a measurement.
{"formula": "BaGe4O9", "space_group": "P321", "property": "point defect", "of": {"defect": "interstitial Ge"}, "method": {"name": "r²SCAN supercell at one k-point, searched from several starting structures in PBEsol, relaxed in VASP, given its energies by single points in our DFT code, corrected for its size, and set against HSE06's band edges, with VASP's changes of energy in a larger supercell of 168 atoms", "program": "VASP 6.6.1 for the supercells' structures, with our DFT code for their energies, our DFT code for the band edges and the permittivity, and pydefect 0.10.1 for the correction", "known_error": "This sort of defect wasn't checked systematically, but donors' levels deeper than 0.1 eV were 0.4 eV from measured ones on average, and anion vacancies' 0.6 eV; formation energies were 0.5 eV off for Schottky and Frenkel pairs, nearly all in halides, and a like calculation of neutral oxygen vacancies was 0.8 eV off; those tests had no larger supercell. All those tests but the oxygen vacancies' had VASP's energies for the supercells, and not our DFT code's. The cells weren't relaxed again in our DFT code, which would usually change the energies only slightly. A capture's relaxation and emission peak are more sensitive to that."}, "notes": ["Charges from +4 to 0 were calculated, in a supercell of 84 atoms whose images lie 9.5 Å apart. There, at one mean-value k-point, away from Γ, VASP relaxed 64 defect structures with PBEsol, and then, with r²SCAN, the best at each charge that the defect held. A relaxation stops, often at its first step in the second functional, once it is predicted to gain under 4 meV more in the first or 8 meV in the second, and that gain is counted. One that runs out of steps may have up to 50 meV left. The size correction (after Kumagai and Oba) uses a static permittivity of 9.8 to 12.0 by axis.", "The remaining notes are on the crystal's structure and ground state.", "The gap in r²SCAN is typically 20 to 30% too narrow, by our tests."], "caution": "Some of these results are doubtful; see the notes after them.", "values": {"host_band_gap_eV": 5.2, "stable_charges": null, "transition_levels": [{"charges": "+4/+2", "above_valence_band_eV": 2.08, "below_conduction_band_eV": 3.11}, {"charges": "+2/0", "above_valence_band_eV": null, "below_conduction_band_eV": null}], "formation_energy_with_fermi_level_at_valence_band_top_eV": {"+4": -8.3, "+3": -5.73, "+2": -4.13, "+1": null, "0": 4.16}, "formation_energy_with_fermi_level_in_mid_gap_eV": 1.07, "growth_for_these_energies": {"favours_the_defect": "most", "chemical_potentials_from_elements_at_0_K_eV": {"Ge": 0.0}, "in_equilibrium_with": ["elemental Ge"]}, "opposite_growth": {"chemical_potentials_from_elements_at_0_K_eV": {"Ge": -3.42}, "in_equilibrium_with": ["O₂ gas at 1000 K and 1 bar", "solid BaGeO₃ from OQMD"], "adds_to_formation_energy_eV": 3.42}, "capture_of_a_carrier": {"charge_before": 4, "captures": "electron", "zero_phonon_line_eV": 2.63, "relaxation_energy_eV": null, "mean_phonon_energy_meV": null, "huang_rhys_factor": null, "classical_barrier_to_nonradiative_capture_eV": null, "emission_peak_if_radiative_eV": null, "emission_width_at_300_K_eV": null}}, "structure": {"cell": {"a": 11.649, "c": 4.755}, "sites": [["Ba", "3e", 0.332, 0, 0], ["Ge", "1a", 0, 0, 0], ["Ge", "2d", "1/3", "2/3", 0.1011], ["Ge", "3f", 0.821, 0, 0.5], ["Ge", "6g", 0.1498, 0.6625, 0.5916], ["O", "3f", 0.5179, 0, 0.5], ["O", "6g", 0.0636, 0.1518, 0.2352], ["O", "6g", 0.1115, 0.7868, 0.6916], ["O", "6g", 0.182, 0.5885, 0.8752], ["O", "6g", 0.2502, 0.5137, 0.3256]], "relaxed_in": "r²SCAN", "starting_structure": "a calculated one from the Materials Project"}, "ground_state": {"method": "r²SCAN", "program": "our DFT code", "energy_above_hull_meV_per_atom": 0, "magnetic_order": "none"}, "notes_on_the_results": {"notes": ["The perfect crystal gains by a distortion that a defect or a carrier set off in another calculation, so it is probably unstable at 0 K, and these numbers are for the undistorted form.", "Aligned by the mean electrostatic potential, HSE06's valence-band top lies 0.82 eV below r²SCAN's, and its conduction-band bottom 0.34 eV above r²SCAN's, whose gap is 4.04 eV with the supercell's settings. Unless it is said below, a deep level stays put while those edges move, so its depth changes by that edge's shift.", "The formation energies and levels are from single points in our DFT code with r²SCAN, at the same k-point, on the structures that VASP relaxed: the perfect cell's and the defect's at charges of +4, +3, +2, +1 and 0. The elements' energies are our DFT code's too, as the chemical potentials are. The structures, the spins, the orbitals that decide which states count, the changes in the larger supercell and the relaxation that follows a capture are VASP's. So are r²SCAN's own gap and band edges above.", "With r²SCAN, VASP also relaxed the states that are stable or nearly so in a larger supercell, of 168 atoms whose images lie 12.6 Å apart, and corrected them likewise. That changed their energies by +0.51 eV at +4, +0.39 eV at +3, +0.12 eV at +2, +0.03 eV at +1 and +0.06 eV at 0. The results include those changes, while the structures, the relaxation that follows a capture and any other state's energy are the first cell's. A still larger cell might move (+4/+2) and the formation energy by up to as much again, either way.", "The level (+4/+2) takes more than one electron at once (negative U), and there the charge +3 lies 0.48 eV higher. A charge between +2 and 0 may be stable too.", "At a charge of +2, it has 4 O at 2.01 to 2.25 Å. At a charge of +4, it has 5 O at 1.82 to 2.00 Å, and 9 O atoms have moved 0.6 to 0.8 Å off their sites. At a charge of 0, it has 2 O at 2.04 to 2.12 Å, and one O atom has moved 1.0 Å away from it.", "At a charge of +4 the defect can capture an electron from the conduction-band bottom, which frees 2.63 eV. The energy that the atoms then give to phonons is uncertain, since before they move the captured carrier may lie partly in a band, so it isn't given, and nor is what follows from it. Any error in HSE06's gap passes into these energies. This capture is at the level (+4/+3), 2.57 eV above the valence-band top and 2.63 eV below the conduction-band bottom. That isn't among the levels above, since the state at a charge of +3 misses being stable by 0.48 eV where it comes nearest. In that state, with one unpaired electron and 76% of the atoms' spin on one Ge and two O, it has 4 O at 1.96 to 2.04 Å.", "At a charge of +4, +2 and 0 at least one starting structure didn't settle, or rearranged the whole cell, and is left out. No run was made at a negative charge, since the search stops where PBEsol shows no level of the defect's own for more electrons, so such a state isn't ruled out.", "O₂ is taken as no richer than at 1000 K and 1 bar, and all else is at 0 K. With the Fermi level near enough to the valence-band top its energy is below zero, so it would form until it had pushed the Fermi level back.", "The size correction reaches 2.6 eV in the first supercell, so the energy at a charge of +4 is less sure. Each charge's spin was chosen at a k-point that splits degenerate levels, and in PBEsol unless another came close there, so a higher one may be the true one. Only its likeliest places were calculated, so a lower one may have been missed. Only the nearest neighbours are listed, so longer bonds may be left out. HSE06 often makes so wide a gap too narrow, by a few tenths of an eV or, in the widest, by over 2 eV, so levels may lie further from one edge or both than is given, and one just inside the true gap may be missed. The edges' error also passes into the formation energies of charged states, and of those with a shallow or localised carrier.", "At some charges this defect may be lower with a carrier that traps itself beside it, since such a trap wasn't sought at every charge. So the values that this is likeliest to change aren't given, and the others are for the structures that were found."]}, "run_times": {"this_property": ["Our DFT code, r²SCAN single point (42 atoms, 20 k-points): 28 s on 4 vCPUs (Intel Xeon 6975P-C).", "Our DFT code, HSE06 single point with band energies (42 atoms, 16 k-points, bands at 3 k-points): 3.6 min on 16 vCPUs (AMD EPYC).", "Our DFT code, r²SCAN single point with band energies (42 atoms, 45 k-points, bands at 4 k-points): 58 s on 4 vCPUs (Intel Xeon 6975P-C).", "Our DFT code, r²SCAN DFPT Γ-point phonons, permittivity and Born charges with their ground state (42 atoms, 20 k-points, further k-points of its own for the field's response): 2.7 min on 16 vCPUs (AMD EPYC).", "pydefect, finite-size charge corrections, 58 runs: 2 to 4 s each on 4 vCPUs, summing to 2.4 min.", "Our DFT code, r²SCAN single point, 6 runs (1 k-point): from 33 s (85 atoms, charged cell) to 2.3 min (85 atoms, spin-polarised, charged cell) on 4 vCPUs (Intel Xeon), summing to 7.0 min.", "Its runs, timed or not, include those on the perfect crystal, and any on an element, but not those behind its hull of competing phases."]}}